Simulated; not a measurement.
{"formula": "Mn2Pt6B", "space_group": "Fm-3m", "property": "magnetic moments under pressure", "method": {"name": "r²SCAN, from cells of slightly less and more volume with the shape and atoms relaxed, at 0 K", "program": "dft", "known_error": "In our tests of r²SCAN on three strongly magnetic metals, the net moment's fall with pressure was within 12% of the measured one in two of them, but three times too small in YFe₂, and in 29 crystals whose d ln m/d ln V was 1 or more, another meta-GGA found no magnetic order in half, and typically differed by a factor of two in the rest."}, "notes": ["The values leave out spin–orbit coupling.", "The remaining notes are on the crystal's structure and ground state.", "r²SCAN can give a metal moments that are too large, or that the real one lacks, and can choose the wrong order."], "caution": "The crystal's structure or ground state is in some doubt; see the notes after the results.", "structure": {"cell": {"a": 8.064}, "sites": [["Mn", "8c", 0.25, 0.25, 0.25], ["Pt", "24e", 0.2574, 0, 0], ["B", "4a", 0, 0, 0]], "relaxed_in": "r²SCAN", "starting_structure": "a calculated one from the Alexandria database"}, "values": {"log_moment_slope_with_log_volume": 0.1, "hydrostatic_bulk_modulus_GPa": 218}, "ground_state": {"method": "r²SCAN", "program": "dft", "energy_above_hull_meV_per_atom": 0, "magnetic_order": "ferromagnetic", "kind_of_order_is_decided_in_this_method": false}, "notes_on_the_results": {"notes": ["With 2% less and more volume (steps of 0.02 in ln V), and the shape and atoms relaxed, in the same magnetic order, the pressure changes by +4.58 and −4.14 GPa, which is a bulk modulus of 218 GPa.", "The integral of the spin density's size, which is 1.14 μB per atom, changes by −0.20% when squeezed and by +0.19% when stretched, so d ln m/d ln V is 0.10. The net moment changes by −0.009 and +0.009 μB per formula unit.", "The remaining notes are on the crystal's structure and ground state.", "The magnetic order is undecided, since the lowest states are too close to rank with confidence."]}, "run_times": {"this_property": ["r²SCAN relaxation in a fixed cell, 3 runs (9 atoms, 9×9×9 k-mesh, spin-polarised, 3 steps): 11 to 12 s each on 16 vCPUs (AMD EPYC), summing to 35 s."]}}